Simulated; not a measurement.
{"title": "HF breaking the last Ge–Si back bond of (*Si)GeHF₂, with H₂O as the proton's relay, on Si(111), with one H on each top Si atom", "sort": "cleavage of the last back bond", "process": "chemical etching, by neutral molecules or atoms in a vacuum, with no ions, light or solvent", "equation": "(*Si)GeHF₂ + HF(g) + H₂O(g) → *SiH + GeHF₃(g) + H₂O(g)", "notation": "A star marks an atom that is bound to the rest of the solid, a dot a dangling bond, and (g) one molecule or atom in the gas.", "surface": "Si(111), with one H on each top Si atom. In place of one H, a further Ge atom with H, F and F was bound to the surface.", "molecules": ["HF, hydrogen fluoride", "H₂O, water"], "series": [{"series": "A molecule breaks one of a surface atom's bonds (the etchant: HF; the surface: Si(111), with one H on each top Si atom; the site: 1; the bond: to *Si (a back bond); the atom's end groups: HF₂; the atom's bonds to the solid: 1; the added atom: Ge)", "what_changes": "the proton's relay", "here": "H₂O"}, {"series": "A molecule breaks one of a surface atom's bonds (the etchant: HF; the proton's relay: H₂O; the surface: Si(111), with one H on each top Si atom; the site: 1; the bond: to *Si (a back bond); the atom's bonds to the solid: 1; the added atom: Ge)", "what_changes": "the atom's end groups", "here": "HF₂"}], "method": {"slab": "The slab was cut from the bulk crystal, with 3 bilayers and an H-capped back. The lowest bilayer and its H are held. For this record DFT relaxed all but the 27 held atoms of the slab's 75 (GeSi₅₄H₁₈F₂), in a periodic cell of 11.53 by 11.53 Å at 120° (1.15 nm²) that is 27.5 Å high. The cell's sides and the held atoms' places were set beforehand, with our DFT code, another plane-wave PAW code.", "dft": "Plane-wave PAW DFT in VASP 6.6.1, with a cutoff of 500 eV, a 2×2 mesh of k-points shifted from Γ by 0.5 and 0.5 of a step, Gaussian smearing of 0.01 eV and a dipole correction. Each gas is one molecule in a box, at the same cutoff. The PAW datasets are VASP's F_GW_new, Ge_d, H_GW, O_GW_new and Si, whose projectors are applied in real space on slabs. Structures were converged on r²SCAN+rVV10's own forces, to 0.03 eV/Å unless a doubt says otherwise, by our optimiser, in which a learned potential only chooses the next point. Each energy is then a single point from a fresh start, with its total moment held at a whole number. Where a closed shell on a slab had orbitals that polarise easily, or a narrow gap, a start with opposed moments was tried too, and a triplet if that won, if the gap was narrow or, in r²SCAN+rVV10, if one atom had filled and empty levels close together. A molecule with a small gap was tried at other total moments. Other methods began from r²SCAN+rVV10's moments, and on a slab kept an open shell's total. The lowest state is given, and that search can miss a lower one. The values in HSE06-D3(BJ), rev-vdW-DF2 and RPBE are such single points on r²SCAN+rVV10's structures, and not those methods' own minima or saddles. RPBE has no dispersion term, so can put a state that dispersion binds, as it does a large adsorbed molecule, far too high. Short launches in RPBE start each run, seed its spins, and print the charges of r²SCAN+rVV10's orbitals, which they then hold still. Their energies and forces, of which VASP can warn, aren't used. HSE06's exact exchange is on VASP's coarser grid (PRECFOCK = Fast), which by an estimate puts about 1% of such cases off by 0.02 to 0.05 eV, or over 10% of a small value.", "search": "Paths were searched with the potential PET-MAD (PET-MAD-S 1.6, learned from r²SCAN without spin), with D3(BJ) added. From 1 choice of reacting atoms it relaxed 174 poses with the bonds half made, tried to climb from 24 of them to saddles, and drove the bonds from 16 other starts, and found 39 paths, repeats included. 9 of the lowest paths were then tried in DFT. The record gives one that runs downhill from the gas if there is one, and otherwise the lowest, preferring those without side reactions. Each saddle has a negative curvature in DFT, and was followed down on both sides. A lower path, or another reaction altogether, may exist. Any barrier between the gas and the path's start wasn't searched for in DFT. Beside those counts, a second search from 38 new starts, with another learned potential, offered DFT two further paths. The path that is given came from it. The lowest product was also sought by a second search, from new starts.", "clusters": "A value “on a cluster” is the slab's in HSE06-D3(BJ), plus the named method's less HSE06-D3(BJ)'s on H13F3GeOSi4, which is cut from each structure around the reacting atoms, with H on its 9 cut bonds. A gas is its own cluster. Those runs are PySCF's, all-electron and scalar-relativistic (X2C), with density fitting and no counterpoise correction. The functionals are in x2c-TZVPPall with added diffuse functions, and the VV10 and rVV10 terms are evaluated on densities that were converged without them. CCSD(T) is on restricted Hartree–Fock orbitals in x2c-TZVPPall, with a frozen core, and without the empty natural orbitals that MP2 and HSE06 hardly fill. MP2 adds those orbitals and the step to x2c-QZVPPall with diffuse functions, without extrapolating. Whatever the cluster leaves out, such as most of a molecule's binding by dispersion, stays the hybrid's. As a test of the cut, the change from r²SCAN+rVV10 to HSE06-D3(BJ) in the barrier differs by 0.01 eV between cluster and slab, or 0% of that value. In six steps of deposition, ωB97M-V's values on a cluster lay a mean 0.07 eV (6%) from its values on the whole slab in our DFT code, mostly binding more, and 0.19 eV (25%) for one adsorption.", "zero_point_terms": "They are harmonic, from the vibrations of 13 atoms at and around the reacting bonds, with all the others held. DFT's are from central differences of 0.03 Å, which soften the turning of an X–H, so that a free H₂'s or HF's reads up to about 200i cm⁻¹. "}, "known_errors": ["Where 17 saddles from the same search were set against experiments, mostly for small molecules on silicon and metals, r²SCAN+rVV10's energy from the gas was off by 0.38 eV on average (70% of their mean size), and too low in 16. Against seven measured activation energies of eliminations from silanes, halodisilanes and germanes in the gas, r²SCAN+rVV10 with zero-point terms was off by 0.18 eV on average (8%), and missed our mark on the changes between like reactions (0.28 eV off, or about 100% of their mean size). On those molecules ωB97M-V (7%) and CCSD(T) (5%) met our marks. The highest step of one atom's removal didn't predict the measured activation energies of eight whole etches of Si and SiO₂, and missed our mark. Three of those, all by halogens or their atoms, had a stage for which no path to a stable product was found, and the other five were off by 0.8 eV on average (about 80%). These checks, and any counts of repeated searches, are from calculations in our DFT code, another code. The quickest 26 of 28 steps that were searched afresh in both codes had the same sort of outcome, though in one a search found only a part of the path. Their r²SCAN+rVV10 barriers and other energies differed by a mean 0.018 eV (under 2%), and by at most 0.05 eV but for two reaction energies (0.13 and 0.28 eV), whose searches probably found different products. The other 2 weren't compared.", "In a random 44 steps with a whole barrier, a harder search from another seed moved that by a mean 0.04 eV (3%), and lowered no highest saddle by over 0.05 eV, but in two it found only a barrier 0.3 or 0.5 eV (5 or 48%) higher. Of eight with a partial or stray path, it lowered one by 1.05 eV (75% of those barriers' mean). Of 11 with no barrier, it gave a saddle in one. ", "Energies are electronic ones, extrapolated to no smearing, with no zero-point, thermal or entropy terms and no spin–orbit coupling. They hold for this slab and coverage, and the slab's size wasn't varied for this case."], "reacting_bonds": {"mechanism_searched": "The reacting Ge atom gains F, and the Si atom from which it parts gains H. The proton goes by way of H₂O, which takes it and gives up one of its own.", "site_and_mechanism": "by a relay", "bonds_to_form": ["Ge72–F76", "O78–H77", "Si46–H79"], "bonds_to_break": ["F76–H77", "O78–H79", "Ge72–Si46"]}, "outcome": "One saddle was found on the path.", "values": [{"quantity": "barrier", "definition": "The energy of the saddle less that of the path's start.", "eV": {"r²SCAN+rVV10": 1.72, "CCSD(T) on a cluster": 2.19, "HSE06-D3(BJ)": 1.96, "rev-vdW-DF2": 1.71, "RPBE": 2.05, "ωB97M-V on a cluster": 2.08}, "agreement": "The slab's 3 methods with dispersion span 0.25 eV, or 15% of r²SCAN+rVV10's value.", "zero_point_term_to_add_eV": {"r²SCAN+rVV10": -0.11}}, {"quantity": "saddle's energy from the gas", "definition": "The energy of the saddle less that of the reactants apart. It's negative where the saddle lies below the gas's level.", "eV": {"r²SCAN+rVV10": 0.73, "CCSD(T) on a cluster": 1.45, "HSE06-D3(BJ)": 1.14, "rev-vdW-DF2": 0.84, "RPBE": 1.78, "ωB97M-V on a cluster": 1.24}, "agreement": "The slab's 3 methods with dispersion agree on the sign, and span 0.41 eV, or 56% of r²SCAN+rVV10's value. RPBE, without dispersion, has the same sign as r²SCAN+rVV10.", "zero_point_term_to_add_eV": {"r²SCAN+rVV10": 0.06}}, {"quantity": "reverse barrier", "definition": "The energy of the saddle less that of the path's end.", "eV": {"r²SCAN+rVV10": 1.23, "CCSD(T) on a cluster": 1.87, "HSE06-D3(BJ)": 1.41, "rev-vdW-DF2": 1.16, "RPBE": 1.91, "ωB97M-V on a cluster": 1.69}, "agreement": "The slab's 3 methods with dispersion span 0.25 eV, or 20% of r²SCAN+rVV10's value.", "zero_point_term_to_add_eV": {"r²SCAN+rVV10": -0.02}}, {"quantity": "adsorption energy", "definition": "The energy of the path's start less that of the reactants apart. It's negative where the gas binds, before it reacts. Only places near the reacting sites were searched.", "eV": {"r²SCAN+rVV10": -0.99, "CCSD(T) on a cluster": -0.74, "HSE06-D3(BJ)": -0.82, "rev-vdW-DF2": -0.87, "RPBE": -0.28, "ωB97M-V on a cluster": -0.84}, "agreement": "The slab's 3 methods with dispersion agree on the sign, and span 0.17 eV, or 17% of r²SCAN+rVV10's value. RPBE, without dispersion, has the same sign as r²SCAN+rVV10.", "zero_point_term_to_add_eV": {"r²SCAN+rVV10": 0.17}}, {"quantity": "reaction energy", "definition": "The energy of the products apart less that of the reactants apart. It's negative where the step releases energy. The surface after was relaxed from this path's end, and may not be in its lowest form.", "eV": {"r²SCAN+rVV10": -0.07, "CCSD(T) on a cluster": -0.06, "HSE06-D3(BJ)": 0.12, "rev-vdW-DF2": 0.02, "RPBE": -0.28, "ωB97M-V on a cluster": -0.05}, "agreement": "The slab's 3 methods with dispersion disagree on the sign, and span 0.19 eV. RPBE, without dispersion, has the same sign as r²SCAN+rVV10.", "zero_point_term_to_add_eV": {"r²SCAN+rVV10": 0.01}}, {"quantity": "reaction energy before anything leaves", "definition": "The energy of the path's end less that of the reactants apart.", "eV": {"r²SCAN+rVV10": -0.5, "CCSD(T) on a cluster": -0.41, "HSE06-D3(BJ)": -0.27, "rev-vdW-DF2": -0.33, "RPBE": -0.13, "ωB97M-V on a cluster": -0.45}, "agreement": "The slab's 3 methods with dispersion agree on the sign, and span 0.23 eV, or 46% of r²SCAN+rVV10's value. RPBE, without dispersion, has the same sign as r²SCAN+rVV10.", "zero_point_term_to_add_eV": {"r²SCAN+rVV10": 0.08}}, {"quantity": "desorption energy of what leaves", "definition": "The energy of the products apart less that of the path's end. It includes the surface's relaxation afterwards, and no barrier to it was searched for.", "eV": {"r²SCAN+rVV10": 0.43, "CCSD(T) on a cluster": 0.35, "HSE06-D3(BJ)": 0.39, "rev-vdW-DF2": 0.34, "RPBE": -0.15, "ωB97M-V on a cluster": 0.4}, "agreement": "The slab's 3 methods with dispersion agree on the sign, and span 0.09 eV, or 21% of r²SCAN+rVV10's value. RPBE, without dispersion, has the opposite sign to r²SCAN+rVV10.", "zero_point_term_to_add_eV": {"r²SCAN+rVV10": -0.07}}], "rate_constants": {"about": "log₁₀ of rates in s⁻¹ over one saddle at one site, by harmonic transition-state theory. Each takes its method's energies, and r²SCAN+rVV10's quantum vibrations of the atoms that the zero-point terms cover, with those under 50 cm⁻¹ raised to that. The spread is that of the methods with dispersion. It isn't the whole error, since tunnelling, other paths, anharmonic motion and the other atoms' entropy are left out. None is given where a barrier is too low for the theory, or from a molecule that the method binds by under 3kT. They haven't been checked against measurements, and aren't rates of growth or etching.", "tables": [{"of": "From the path's start over the saddle. The molecule can desorb instead, so this doesn't rank gases by how readily they react.", "rates": [{"celsius": 25, "log10_per_second": {"r²SCAN+rVV10": -15.9, "CCSD(T) on a cluster": -23.8, "HSE06-D3(BJ)": -20.0, "rev-vdW-DF2": -15.7, "RPBE": -21.5, "ωB97M-V on a cluster": -22.0}, "spread_in_decades": 8.1}, {"celsius": 250, "log10_per_second": {"r²SCAN+rVV10": -4.3, "CCSD(T) on a cluster": -8.8, "HSE06-D3(BJ)": -6.7, "rev-vdW-DF2": -4.2, "RPBE": null, "ωB97M-V on a cluster": -7.8}, "spread_in_decades": 4.6}, {"celsius": 600, "log10_per_second": {"r²SCAN+rVV10": 1.8, "CCSD(T) on a cluster": -0.9, "HSE06-D3(BJ)": 0.4, "rev-vdW-DF2": 1.9, "RPBE": null, "ωB97M-V on a cluster": -0.2}, "spread_in_decades": 2.8}]}, {"of": "Backwards from the path's end over the saddle. The molecule can desorb instead, so this doesn't rank gases by how readily they react.", "rates": [{"celsius": 25, "log10_per_second": {"r²SCAN+rVV10": -10.1, "CCSD(T) on a cluster": -20.9, "HSE06-D3(BJ)": -13.1, "rev-vdW-DF2": -9.0, "RPBE": null, "ωB97M-V on a cluster": -17.8}, "spread_in_decades": 11.9}, {"celsius": 250, "log10_per_second": {"r²SCAN+rVV10": -1.7, "CCSD(T) on a cluster": -7.8, "HSE06-D3(BJ)": -3.4, "rev-vdW-DF2": -1.0, "RPBE": null, "ωB97M-V on a cluster": -6.1}, "spread_in_decades": 6.8}, {"celsius": 600, "log10_per_second": {"r²SCAN+rVV10": 2.8, "CCSD(T) on a cluster": -0.9, "HSE06-D3(BJ)": 1.7, "rev-vdW-DF2": 3.2, "RPBE": null, "ωB97M-V on a cluster": 0.1}, "spread_in_decades": 4.1}]}]}, "notes": ["A separate search over sites and conformers found no product of this equation alone that lies more than 0.05 eV below this path's."], "states": {"about": "All of these are r²SCAN+rVV10's, unless a key names another method. An atom's number is its place in the cell, and a bonded neighbour is any atom within about 1.3 times the sum of the covalent radii, which at a saddle can be a mere contact. Energies count from the surface before the step, with any arriving gas far away. An imaginary wavenumber is from DFT's curvature along a direction that the optimiser's model gave, so its size is roughly a lower limit. Stiff vibrations are the harmonic ones above 1300 cm⁻¹, of the atoms around the reacting bonds alone. A slab's gap and edges are those of the whole thin slab at its k-points, surface states and underside included, so they aren't the material's own. Those points omit Γ, so they can overstate even the slab's gap, and serve only to compare states. Where a molecule has no bound empty level, its LUMO is a state of its box. The dipole is the whole cell's, and is positive where its positive end is on top. Bader's charges are left out where their basins were doubtful, and on a slab with covalent bonds between like atoms, where their signs can mislead. Hirshfeld's are on another scale, and are usually several times smaller. ", "in_order": [{"state": "the surface before the step", "is": "a minimum", "lengths_Å": {"Ge72–Si46": 2.37}, "stiff_vibrations_per_cm": [2116], "bonded_neighbours_Å": {"Si46": "Si45 2.34, Si37 2.34, Si43 2.35, Ge72 2.37", "Ge72": "H73 1.53, F75 1.75, F74 1.75, Si46 2.37"}, "hirshfeld_charges_e": {"Si46": 0.01, "Ge72": 0.43}, "gap_eV": {"r²SCAN+rVV10": 1.43, "HSE06-D3(BJ)": 1.85}, "band_edges_from_the_vacuum_eV": {"r²SCAN+rVV10": {"highest_filled": -5.51, "lowest_empty": -4.08}, "HSE06-D3(BJ)": {"highest_filled": -5.75, "lowest_empty": -3.9}}, "dipole_e_Å": -0.28}, {"state": "the first arriving gas", "is": "a molecule of HF", "lengths_Å": {"F76–H77": 0.92}, "stiff_vibrations_per_cm": [4055], "bonded_neighbours_Å": {"F76": "H77 0.92", "H77": "F76 0.92"}, "hirshfeld_charges_e": {"F76": -0.22, "H77": 0.22}, "homo_lumo_gap_eV": {"r²SCAN+rVV10": 9.72, "HSE06-D3(BJ)": 10.73}}, {"state": "the second arriving gas", "is": "a molecule of H₂O", "lengths_Å": {"O78–H79": 0.96}, "stiff_vibrations_per_cm": [1629, 3778, 3882], "bonded_neighbours_Å": {"O78": "H79 0.96, H80 0.96", "H79": "O78 0.96"}, "hirshfeld_charges_e": {"O78": -0.31, "H79": 0.15}, "homo_lumo_gap_eV": {"r²SCAN+rVV10": 7.19, "HSE06-D3(BJ)": 7.95}}, {"state": "the path's start", "is": "a minimum", "energy_eV": -0.99, "lengths_Å": {"Ge72–F76": 2.62, "O78–H77": 1.5, "Si46–H79": 5.34, "F76–H77": 0.98, "O78–H79": 0.96, "Ge72–Si46": 2.39}, "stiff_vibrations_per_cm": [1622, 2154, 2824, 3602, 3812], "bonded_neighbours_Å": {"Si46": "Si37 2.34, Si45 2.35, Si43 2.35, Ge72 2.39", "Ge72": "H73 1.52, F75 1.76, F74 1.77, Si46 2.39", "F76": "H77 0.98", "H77": "F76 0.98", "O78": "H79 0.96, H80 0.97", "H79": "O78 0.96"}, "hirshfeld_charges_e": {"Si46": 0.01, "Ge72": 0.41, "F76": -0.2, "H77": 0.12, "O78": -0.21, "H79": 0.18}, "gap_eV": {"r²SCAN+rVV10": 1.43, "HSE06-D3(BJ)": 1.85}, "dipole_e_Å": -0.16}, {"state": "the saddle", "is": "a saddle", "energy_eV": 0.73, "lengths_Å": {"Ge72–F76": 1.81, "O78–H77": 0.98, "Si46–H79": 1.82, "F76–H77": 3.25, "O78–H79": 1.32, "Ge72–Si46": 2.6}, "angles_deg": {"H77–F76–Ge72": 84, "Si46–Ge72–F76": 82, "F76–H77–O78": 79, "H79–O78–H77": 106, "O78–H79–Si46": 161, "Ge72–Si46–H79": 55}, "imaginary_wavenumber_per_cm": 977, "stiff_vibrations_per_cm": [1318, 1566, 2182, 3277, 3565], "bonded_neighbours_Å": {"Si46": "H79 1.82, Si43 2.35, Si37 2.36, Si45 2.38, Ge72 2.60", "Ge72": "H73 1.52, F74 1.78, F75 1.81, F76 1.81, Si46 2.60", "F76": "Ge72 1.81", "H77": "O78 0.98", "O78": "H77 0.98, H80 0.99", "H79": "Si46 1.82"}, "hirshfeld_charges_e": {"Si46": 0.01, "Ge72": 0.45, "F76": -0.25, "H77": 0.16, "O78": -0.13, "H79": 0.04}, "gap_eV": {"r²SCAN+rVV10": 1.44, "HSE06-D3(BJ)": 1.86}, "dipole_e_Å": -0.21}, {"state": "the path's end", "is": "a minimum", "energy_eV": -0.5, "lengths_Å": {"Ge72–F76": 1.72, "O78–H77": 0.96, "Si46–H79": 1.49, "F76–H77": 2.55, "O78–H79": 2.6, "Ge72–Si46": 4.77}, "stiff_vibrations_per_cm": [1623, 2184, 2229, 3751, 3856], "bonded_neighbours_Å": {"Si46": "H79 1.49, Si45 2.34, Si37 2.35, Si43 2.35", "Ge72": "H73 1.51, F75 1.71, F76 1.72, F74 1.72", "F76": "Ge72 1.72", "H77": "O78 0.96", "O78": "H80 0.96, H77 0.96", "H79": "Si46 1.49"}, "hirshfeld_charges_e": {"Si46": 0.06, "Ge72": 0.64, "F76": -0.2, "H77": 0.15, "O78": -0.27, "H79": -0.07}, "gap_eV": {"r²SCAN+rVV10": 1.43, "HSE06-D3(BJ)": 1.85}, "dipole_e_Å": 0.13}, {"state": "the surface after the step", "is": "a minimum", "lengths_Å": {"Si46–H79": 1.49}, "stiff_vibrations_per_cm": [2148], "bonded_neighbours_Å": {"Si46": "H79 1.49, Si37 2.34, Si45 2.35, Si43 2.35", "H79": "Si46 1.49"}, "hirshfeld_charges_e": {"Si46": 0.06, "H79": -0.07}, "gap_eV": {"r²SCAN+rVV10": 1.43, "HSE06-D3(BJ)": 1.85}, "band_edges_from_the_vacuum_eV": {"r²SCAN+rVV10": {"highest_filled": -5.05, "lowest_empty": -3.62}, "HSE06-D3(BJ)": {"highest_filled": -5.27, "lowest_empty": -3.42}}, "dipole_e_Å": 0.0}, {"state": "the first leaving gas", "is": "a molecule of GeHF₃", "lengths_Å": {"Ge72–F76": 1.71}, "stiff_vibrations_per_cm": [2243], "bonded_neighbours_Å": {"Ge72": "H73 1.51, F74 1.71, F75 1.71, F76 1.71", "F76": "Ge72 1.71"}, "hirshfeld_charges_e": {"Ge72": 0.67, "F76": -0.23}, "homo_lumo_gap_eV": {"r²SCAN+rVV10": 8.55, "HSE06-D3(BJ)": 9.74}}, {"state": "the second leaving gas", "is": "a molecule of H₂O", "lengths_Å": {"O78–H77": 0.96}, "stiff_vibrations_per_cm": [1635, 3780, 3884], "bonded_neighbours_Å": {"H77": "O78 0.96", "O78": "H80 0.96, H77 0.96"}, "hirshfeld_charges_e": {"H77": 0.15, "O78": -0.31}, "homo_lumo_gap_eV": {"r²SCAN+rVV10": 7.2, "HSE06-D3(BJ)": 7.96}}]}, "structures": {"about": "Positions in Å of the reacting groups and the atoms that hold them, with the vacuum along +z. The minima and saddles are r²SCAN+rVV10's. The slab is periodic in its plane, so two bonded atoms may be printed a cell apart.", "the path's start": "Si37 5.79 5.56 13.81; Si43 1.91 5.55 13.78; Si45 3.84 2.20 13.77; Si46 3.85 4.44 14.50; Ge72 3.57 4.21 16.86; H73 4.42 3.53 17.93; F74 2.93 5.71 17.58; F75 2.07 3.30 16.92; F76 5.75 5.63 17.23; H77 5.44 6.42 17.73; O78 4.70 7.49 18.48; H79 4.73 8.34 18.03; H80 3.81 7.12 18.29", "the saddle": "Si37 5.79 5.52 13.78; Si43 1.89 5.54 13.79; Si45 3.85 2.20 13.81; Si46 3.84 4.46 14.56; Ge72 3.83 3.37 16.93; H73 3.87 1.88 17.20; F74 3.79 4.31 18.45; F75 2.05 3.55 16.71; F76 5.62 3.64 16.79; H77 4.80 6.78 16.87; O78 3.93 6.36 17.00; H79 3.88 5.36 16.14; H80 3.96 5.82 17.83", "the path's end": "Si37 5.77 5.54 13.76; Si43 1.93 5.54 13.77; Si45 3.84 2.22 13.77; Si46 3.85 4.44 14.53; Ge72 5.10 2.35 18.63; H73 5.48 0.89 18.81; F74 5.01 3.08 20.18; F75 3.59 2.46 17.84; F76 6.31 3.15 17.71; H77 5.24 5.46 17.89; O78 4.51 5.15 18.43; H79 3.85 4.45 16.02; H80 4.77 5.35 19.34"}, "run_times": ["relaxations with the learned potential PET-MAD and D3(BJ) (75 atoms): 60 s on 8 vCPUs (AMD EPYC).", "search for the step's paths with the learned potential PET-MAD and D3(BJ) (80 atoms): 1,443 s on 16 vCPUs (Intel Xeon).", "starts for a second search with the learned potential PET-MAD and D3(BJ) (80 atoms): 239 s on 8 vCPUs (AMD EPYC).", "searches for saddles and their ends with a learned potential, and not DFT (80 atoms): 377 s on one shared H100.", "single points on a second search's paths with the learned potential PET-MAD and D3(BJ) (80 atoms): 96 s on 4 vCPUs (AMD EPYC).", "search for the lowest product with the learned potential PET-MAD and D3(BJ), 2 runs (77 to 80 atoms): 83 to 84 s each on 16 vCPUs (AMD EPYC).", "first guesses at the step's saddles with the learned potential PET-MAD and D3(BJ) (77 atoms): 242 s on 16 vCPUs (AMD EPYC).", "relaxations with a learned potential, and not DFT (72 atoms): 13 s on one shared H100.", "checks of the proposed structures with the learned potential PET-MAD and D3(BJ) (77 atoms): 25 s on 8 vCPUs (AMD EPYC).", "single points of a molecule or a capped cluster in HSE06-D3(BJ), ωB97M-V, r²SCAN+rVV10, in a triple-zeta basis, in PySCF, 9 runs (2 to 22 atoms): 8 to 224 s each on 8 vCPUs (AMD EPYC, Intel Xeon).", "CCSD(T) of a molecule or a capped cluster in a triple-zeta basis, with MP2 in a quadruple-zeta one, in PySCF, 4 runs (17 to 22 atoms): 498 to 2,682 s each on 16 vCPUs (AMD EPYC, Intel Xeon).", "CCSD(T) of a molecule or a capped cluster in a triple-zeta basis, with MP2 in a quadruple-zeta one, in PySCF, 5 runs (2 to 14 atoms): 6 to 56 s each on 8 vCPUs (AMD EPYC, Intel Xeon)."]}